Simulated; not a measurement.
{"reaction": "[WO₂(C₃H₂O₄)(OH)(H₂O)]⁻ + C₃H₄O₄ ⇌ [WO₂(C₃H₃O₄)₂(OH)]⁻ + H₂O", "what": "Exchange of hydroxide, oxide or water for C₃H₄O₄, to give W(VI) with 2 × malonate, at a net charge of −1", "ligand": {"name": "malonate", "as_a_neutral_molecule": "C₃H₄O₄", "SMILES_without_its_movable_protons,_and_with_its_donors_numbered": "[O-:1]C(=[O:2])CC([O-:3])=[O:4]"}, "about": "An equilibrium in water at 25 °C and infinite dilution, of the sort that decides what wet etches, cleans and polishes dissolve and keep in solution. A complex here has one central atom, and is given in its lowest form found, with whatever number of bound waters that has. Ions and ligands are crossed to fill series, so many of these species would really precipitate, polymerise or react further, or form too slowly to be seen, and none of that is considered.", "series": ["Exchange of hydroxide, oxide or water for C₃H₄O₄, to give M(VI) with 2 × malonate, at a net charge of −1", "Exchange of hydroxide, oxide or water for L, with a charge of 0, to give W(VI) with 2 × L, at a net charge of −1", "Exchange of hydroxide, oxide or water for C₃H₄O₄, to give W(VI) with n × malonate, at a net charge of −1", "Exchange of hydroxide, oxide or water for C₃H₄O₄, to give W(VI) with 2 × malonate, at a net charge of q"], "method": {"solvent": "There are two models of the water, both inside a continuum. The fuller one gives each solute 12 explicit outer waters, beyond any that are bound to its centre. The other has no outer waters. The continuum has no hydrogen bonds, and hydrates small or highly charged ions too weakly, so without outer waters a reaction that neutralises charge is often too favourable by many powers of ten.", "structures": "The learned potential OrbMol-v2, with a cheap continuum and corrections from DFT, searched the number of bound waters, the donors, the protons' places, the shape and the conformation. The lowest forms were then relaxed in B3LYP-D4 by PySCF, in C-PCM water with SMD's radii, with def2-SVP on H to F, def2-TZVP on heavier atoms (less the main groups' f functions), and diffuse functions on N, chalcogens and halogens. They were ranked by their free energy in ωB97M-V, the main method, less 8 kJ/mol for each bound water, which is our estimate of its gain from outer waters. The lowest was given outer waters, as were any close second and any likely form with one or two more bound waters, which may last only among outer ones. The lowest of those was then taken, by that method and the potential's vibrations, or by DFT's own where those were in doubt. It's used in every method. The model with no outer waters uses the form from which that cluster was begun, which needn't be its own lowest. Except under its clusters, a species is described below as it is with no outer waters.", "outer_waters": "The learned potential searched about 250 arrangements of the outer waters on that form, and B3LYP-D4 relaxed the whole of the likeliest cluster in which the solute keeps its protons and ligands. Its vibrations are from one-sided differences of DFT's forces, less the potential's estimate of their anharmonic error. A solute X has the chemical potential of X(H₂O)₁₂, less that of (H₂O)₁₂ at a twelfth of the liquid's concentration. One minimum so stands for the liquid's many arrangements. Bound waters may come off as it relaxes, which leaves more than 12 outer ones, and those further ones are subtracted at water's own chemical potential. The solute's conformation isn't searched again among the waters, so it may keep an inner hydrogen bond that they would really open. A free ligand, or an ion with only water's ligands, usually has the mean of two or three independent searches. Any CCSD(T) value with outer waters is ωB97M-V's, plus what CCSD(T) changes in the reaction without them, in which each proton is for this counted as H₃O⁺ less H₂O. There is none if a species has another form among the waters.", "free_energies": "All methods share the terms for nuclear motion: a rigid rotor with B3LYP-D4's unscaled harmonic vibrations, from differences of its forces, with Grimme's free-rotor entropy for modes under about 100 cm⁻¹. Small imaginary wavenumbers, which waters' nearly free turns often give, count as real. The terms include the spin's multiplicity and the symmetry number, which for a complex and its clusters is that of its donors on the nearest ideal polyhedron, halved if it's chiral and its ligand isn't. A linear complex has the whole molecule's, if that is larger. Other forms, conformers and orbital degeneracy aren't counted. Solutes are at 1 mol/L, and water is the pure liquid.", "stand_ins": "So it searched again, with a closed-shell element standing in for the centre, for the forms and outer waters of [WO₂(C₃H₂O₄)(OH)(H₂O)]⁻, and for the forms and outer waters of [WO₂(C₃H₃O₄)₂(OH)]⁻. DFT relaxed both results with the real element, and the second was taken if it was clearly lower or a new form.", "open_forms": "Where one of the free ligand's lowest forms was closed by a hydrogen bond from an acidic OH, its open conformers were searched too, and the lowest was also given outer waters, unless it lay far higher.", "energies": "Final energies are single points by PySCF, in the def2-TZVPD basis with density fitting, in SMD's continuum of water at 25 °C, with SMD18's radii for Br and I and at least 2 Å for each metal. Elements past Kr have def2's scalar-relativistic core potentials, and there is no other relativity, no spin–orbit coupling and no counterpoise correction. The second continuum is C-PCM, with 1.2 times the van der Waals radii (1.32 Å for H, and at least 2.4 Å for metals) and no surface tensions. The values in a vacuum are on the same structures. There most ions with two or more negative charges don't bind their last electrons, which only the basis holds in.", "water": "With outer waters, a water molecule's chemical potential is the step from (H₂O)₁₂ to (H₂O)₁₃, by the means of about 16 searches of each. Without them, it's that of one molecule in the continuum, at 55.34 mol/L.", "properties": "Charges, spins and Wiberg's bond orders are of ωB97M-V's orbitals in SMD, in intrinsic atomic orbitals that are built on the free atoms' Hartree–Fock orbitals. The frontier levels are that calculation's too, where the lowest empty one is often a diffuse state, and the dipole is about the centre of mass.", "tests": "Of 464 species that were searched again with twice the starts, 13 came out over 14 kJ/mol lower with outer waters, which is 2.5 powers of ten in a constant, and 13 as much higher. The largest fall was 25 kJ/mol. Of 925 searches of outer waters on ions that had several, 1 ended over 25 kJ/mol above their middle one, or the lower of two. Such a stray is left out, but wouldn't be noticed in a complex with a ligand, which nearly always has only one. In 189 reactions with no outer waters, ωB97M-V/def2-QZVPPD was 2.9 kJ/mol from the main method on average (4.2% of their free energies' mean size). In 189 reactions with no outer waters, ωB97M-V by Psi4 was 0.9 kJ/mol from the main method on average (1.3% of their free energies' mean size).", "runs": "The runs below include those on rival forms, whose warnings needn't apply to the forms that are used."}, "results": [{"model": "with 12 outer waters", "equation": "[WO₂(C₃H₂O₄)(OH)(H₂O)]⁻ + C₃H₄O₄ ⇌ [WO₂(C₃H₃O₄)₂(OH)]⁻ + H₂O", "known_error": "We found too few measured constants of this sort to check it. As a rough guide, this is the check of our binding constants. Against 553 binding constants that were measured, or follow from measured constants, ωB97M-V's values with 12 outer waters were 2.5 powers of ten off on average (50% of their mean size), with a mean error of +1.8.", "scatter": "Independent searches of one solute's outer waters scatter by about 6 kJ/mol, which here is a standard deviation of about 1.5 in the value.", "log₁₀ K of exchange": {"ωB97M-V": -3.1, "PBE0-D3(BJ)": -4.0, "r²SCAN-D4": -4.7}, "agreement": "The 3 methods agree in sign, and span 1.6, or 52% of ωB97M-V's value. They share the structures and the model of the water, whose errors aren't in that spread."}, {"model": "with no outer waters", "equation": "[WO₂(C₃H₂O₄)(OH)(H₂O)]⁻ + C₃H₄O₄ ⇌ [WO₂(C₃H₃O₄)₂(OH)]⁻ + H₂O", "known_error": "We found too few measured constants of this sort to check it. As a rough guide, this is the check of our binding constants. Against 553 binding constants that were measured, or follow from measured constants, ωB97M-V's values with no outer waters were 9.3 powers of ten off on average (185% of their mean size), with a mean error of +9.3.", "log₁₀ K of exchange": {"ωB97M-V": -1.1, "PBE0-D3(BJ)": 0.0, "r²SCAN-D4": 0.2, "LC-ωPBE-D3(BJ)": -0.6}, "agreement": "The 4 methods differ in sign, and span 1.3, or 118% of ωB97M-V's value. They share the structures and the model of the water, whose errors aren't in that spread.", "in_another_continuum": {"ωB97M-V in C-PCM": -0.6}}], "free_energy's_parts_kJ_per_mol": {"ωB97M-V energy in a vacuum": -45.7, "ωB97M-V SMD solvation": 24.8, "B3LYP-D4 nuclear motion, with spin and symmetry": 27.4, "total with no outer waters": 6.5, "ωB97M-V change to the model with outer waters": 11.0, "total with 12 outer waters": 17.5}, "second_search": {"about": "The species were searched again, with twice the starts and other random numbers, and their outer waters once more. The record's other values are the first search's.", "equation": "[WO₂(C₃H₂O₄)(OH)(H₂O)]⁻ + C₃H₄O₄ ⇌ [WO₂(C₃H₂O₄)(C₃H₃O₄)]⁻ + 2 H₂O", "ωB97M-V's log₁₀ K of exchange": {"with 12 outer waters": -4.3, "with no outer waters": -1.0}, "ωB97M-V_free_energy_above_the_first_search's_form_with_no_outer_waters_kJ_per_mol": {"[WO₂(C₃H₂O₄)(OH)(H₂O)]⁻": 0.7, "C₃H₄O₄": -4.1, "[WO₂(C₃H₃O₄)₂(OH)]⁻": -4.4}}, "species": [{"species": "[WO₂(C₃H₂O₄)(OH)(H₂O)]⁻", "spin": "singlet", "coordination_number": 6, "shape": "distorted octahedral", "opposite_each_other": ["H₂O and O", "O and carboxyl O of C₃H₂O₄", "OH and carboxyl O of C₃H₂O₄"], "bonds_to_the_centre": [{"donor": "carboxyl O of C₃H₂O₄", "B3LYP-D4_lengths_Å": [2.035, 2.142], "ωB97M-V_bond_orders": [0.52, 0.36]}, {"donor": "O", "B3LYP-D4_lengths_Å": [1.734, 1.742], "ωB97M-V_bond_orders": [1.67, 1.65]}, {"donor": "OH", "B3LYP-D4_lengths_Å": [1.925], "ωB97M-V_bond_orders": [0.8]}, {"donor": "H₂O", "B3LYP-D4_lengths_Å": [2.388], "ωB97M-V_bond_orders": [0.18]}], "ωB97M-V_charges_e": {"W": 2.05, "C₃H₂O₄": -1.33, "O, on average": -0.72, "H₂O": 0.13, "OH": -0.41}, "most_positive_proton": {"on": "O", "ωB97M-V_charge_e": 0.435, "B3LYP-D4_bond_length_Å": 0.971}, "ωB97M-V_levels_eV": {"highest filled": -10.164, "lowest empty": 0.663}, "ωB97M-V_dipole_D": 6.87, "ωB97M-V_SMD_solvation_energy_kJ_per_mol": -288.2, "B3LYP-D4_zero_point_energy_kJ_per_mol": 258.5, "symmetry_number": 0.5, "searched": {"relaxations by the learned potential": 880, "constitutions ranked by DFT": 99, "forms that DFT began to relax": 28}, "other_forms": [{"form": "[WO₂(C₃H₃O₄)(OH)₂(H₂O)]⁻", "spin": "singlet", "shape": "octahedral", "donors": {"carboxyl O of C₃H₃O₄": 1, "O": 2, "OH": 2, "H₂O": 1}, "the_ligands'_movable_protons_are_on": {"carboxyl O": 1}, "free_energy_above_it_with_no_outer_waters_kJ_per_mol": {"ωB97M-V": 16.1, "PBE0-D3(BJ)": 10.5, "r²SCAN-D4": 7.9, "LC-ωPBE-D3(BJ)": 16.5}}, {"form": "[WO₂(C₃H₂O₄)(OH)]⁻", "spin": "singlet", "shape": "trigonal bipyramidal", "donors": {"carboxyl O of C₃H₂O₄": 2, "OH": 1, "O": 2}, "free_energy_above_it_with_no_outer_waters_kJ_per_mol": {"ωB97M-V": 8.8, "PBE0-D3(BJ)": 2.0, "r²SCAN-D4": 8.2, "LC-ωPBE-D3(BJ)": 5.6}}], "forms_compared_with_outer_waters": {"about": "Each is from its own search, and as DFT left it. Their free energies are by ωB97M-V and the learned potential's vibrations, and are unsure by about 10 kJ/mol. ", "forms": [{"form": "[WO₂(C₃H₂O₄)(OH)(H₂O)]⁻", "spin": "singlet", "shape": "octahedral", "donors": {"carboxyl O of C₃H₂O₄": 2, "O": 2, "H₂O": 1, "OH": 1}, "free_energy_kJ_per_mol": 0}, {"form": "[WO₂(C₃H₃O₄)(OH)₂(H₂O)]⁻", "spin": "singlet", "shape": "octahedral", "donors": {"carboxyl O of C₃H₃O₄": 1, "O": 2, "OH": 2, "H₂O": 1}, "the_ligands'_movable_protons_are_on": {"carboxyl O": 1}, "free_energy_kJ_per_mol": 24}]}, "its_clusters_with_outer_waters": [{"hydrogen_bonds_given_to_the_outer_waters": 3, "hydrogen_bonds_taken_from_them": 7, "ωB97M-V_charge_on_them_e": -0.1, "B3LYP-D4_bonds_to_the_centre_Å": {"carboxyl O of C₃H₂O₄": [2.033, 2.135], "O": [1.751, 1.753], "OH": [1.899], "H₂O": [2.292]}, "ωB97M-V_chemical_potential_less_that_with_no_outer_waters_kJ_per_mol": -11.7}]}, {"species": "C₃H₄O₄", "spin": "singlet", "the_ligands'_movable_protons_are_on": {"carboxyl O": 2}, "most_positive_proton": {"on": "O", "ωB97M-V_charge_e": 0.434, "B3LYP-D4_bond_length_Å": 0.977}, "ωB97M-V_most_negative_donor's_charge_e": -0.59, "ωB97M-V_levels_eV": {"highest filled": -10.992, "lowest empty": 0.852}, "ωB97M-V_dipole_D": 4.01, "ωB97M-V_SMD_solvation_energy_kJ_per_mol": -56.5, "B3LYP-D4_zero_point_energy_kJ_per_mol": 200.4, "symmetry_number": 1, "searched": {"relaxations by the learned potential": 352, "constitutions ranked by DFT": 2, "forms that DFT began to relax": 8}, "other_forms": [{"form": "C₃H₄O₄", "spin": "singlet", "the_ligands'_movable_protons_are_on": {"carboxyl O": 2}, "conformation": "closed by a hydrogen bond from an acidic OH to another of its oxygens", "free_energy_above_it_with_no_outer_waters_kJ_per_mol": {"ωB97M-V": -3.6, "PBE0-D3(BJ)": -7.9, "r²SCAN-D4": -8.0, "LC-ωPBE-D3(BJ)": -5.3}}], "forms_compared_with_outer_waters": {"about": "Each is from its own search, and as DFT left it. Their free energies are by ωB97M-V and the learned potential's vibrations, and are unsure by about 10 kJ/mol. ", "forms": [{"form": "C₃H₄O₄", "spin": "singlet", "the_ligands'_movable_protons_are_on": {"carboxyl O": 2}, "free_energy_kJ_per_mol": 0}, {"form": "C₃H₄O₄", "spin": "singlet", "the_ligands'_movable_protons_are_on": {"carboxyl O": 2}, "conformation": "closed by a hydrogen bond from an acidic OH to another of its oxygens", "free_energy_kJ_per_mol": 7}]}, "its_clusters_with_outer_waters": [{"hydrogen_bonds_given_to_the_outer_waters": 2, "hydrogen_bonds_taken_from_them": 4, "ωB97M-V_charge_on_them_e": 0.11, "ωB97M-V_chemical_potential_less_that_with_no_outer_waters_kJ_per_mol": 4.6}, {"hydrogen_bonds_given_to_the_outer_waters": 2, "hydrogen_bonds_taken_from_them": 5, "ωB97M-V_charge_on_them_e": 0.05, "ωB97M-V_chemical_potential_less_that_with_no_outer_waters_kJ_per_mol": -3.6}, {"hydrogen_bonds_given_to_the_outer_waters": 2, "hydrogen_bonds_taken_from_them": 3, "ωB97M-V_charge_on_them_e": 0.13, "ωB97M-V_chemical_potential_less_that_with_no_outer_waters_kJ_per_mol": 4.9}]}, {"species": "[WO₂(C₃H₃O₄)₂(OH)]⁻", "spin": "singlet", "coordination_number": 6, "shape": "distorted octahedral", "opposite_each_other": ["O and carboxyl O of C₃H₃O₄", "O and carboxyl O of C₃H₃O₄", "OH and carboxyl O of C₃H₃O₄"], "bonds_to_the_centre": [{"donor": "carboxyl O of C₃H₃O₄", "B3LYP-D4_lengths_Å": [2.031, 2.216, 2.327], "ωB97M-V_bond_orders": [0.52, 0.29, 0.21]}, {"donor": "O", "B3LYP-D4_lengths_Å": [1.737, 1.739], "ωB97M-V_bond_orders": [1.64, 1.66]}, {"donor": "OH", "B3LYP-D4_lengths_Å": [1.904], "ωB97M-V_bond_orders": [0.86]}], "ωB97M-V_charges_e": {"W": 2.04, "C₃H₃O₄, on average": -0.58, "OH": -0.43, "O, on average": -0.72}, "the_ligands'_movable_protons_are_on": {"carboxyl O": 2}, "most_positive_proton": {"on": "O", "ωB97M-V_charge_e": 0.443, "B3LYP-D4_bond_length_Å": 0.979}, "ωB97M-V_levels_eV": {"highest filled": -10.496, "lowest empty": 0.606}, "ωB97M-V_dipole_D": 10.07, "ωB97M-V_SMD_solvation_energy_kJ_per_mol": -289.2, "B3LYP-D4_zero_point_energy_kJ_per_mol": 400.7, "symmetry_number": 0.5, "searched": {"relaxations by the learned potential": 616, "constitutions ranked by DFT": 64, "forms that DFT began to relax": 18}, "other_forms": [{"form": "[WO(C₃H₂O₄)(C₃H₃O₄)(OH)₂]⁻", "spin": "singlet", "shape": "octahedral", "donors": {"carboxyl O of C₃H₂O₄": 2, "carboxyl O of C₃H₃O₄": 1, "O": 1, "OH": 2}, "the_ligands'_movable_protons_are_on": {"carboxyl O": 1}, "free_energy_above_it_with_no_outer_waters_kJ_per_mol": {"ωB97M-V": -3.2, "PBE0-D3(BJ)": -6.6, "r²SCAN-D4": -8.3, "LC-ωPBE-D3(BJ)": -6.2}}, {"form": "[WO₂(C₃H₂O₄)(C₃H₃O₄)]⁻", "spin": "singlet", "shape": "octahedral", "donors": {"carboxyl O of C₃H₂O₄": 2, "carboxyl O of C₃H₃O₄": 2, "O": 2}, "the_ligands'_movable_protons_are_on": {"carboxyl O": 1}, "free_energy_above_it_with_no_outer_waters_kJ_per_mol": {"ωB97M-V": -4.2, "PBE0-D3(BJ)": -0.4, "r²SCAN-D4": 2.0, "LC-ωPBE-D3(BJ)": -5.5}}], "B3LYP-D4_harmonic_wavenumbers_cm⁻¹": "24 30 41 57 71 95 99 124 130 144 157 163 187 212 240 264 285 286 309 327 346 409 433 435 473 484 511 587 640 650 670 675 679 681 750 772 880 903 908 938 955 961 965 968 989 1039 1188 1216 1221 1282 1296 1302 1336 1341 1361 1439 1458 1486 1589 1689 1700 1753 2995 3059 3072 3118 3166 3317 3669", "B3LYP-D4_atoms_Å": "W 0.000 0.000 0.000; O -6.772 0.883 1.113; C -5.749 0.934 0.448; O -5.766 1.402 -0.789; C -4.418 0.470 1.014; C -3.196 0.509 0.115; O -2.125 0.053 0.627; O -3.275 0.974 -1.049; H -4.202 1.085 1.904; H -4.547 -0.556 1.393; O 0.141 -0.122 2.022; C -0.232 0.494 3.107; O 0.009 0.045 4.222; C -1.020 1.789 2.969; C -0.675 2.639 1.786; O -0.320 2.199 0.692; O -0.806 3.928 1.995; H -0.949 2.371 3.895; H -2.080 1.502 2.840; O -0.677 0.713 -1.631; O -0.067 -1.715 -0.267; O 1.669 0.409 -0.264; H -4.828 1.347 -1.158; H -0.605 4.429 1.178; H -1.659 0.844 -1.656", "forms_compared_with_outer_waters": {"about": "Each is from its own search, and as DFT left it. Their free energies are by ωB97M-V and the learned potential's vibrations, and are unsure by about 10 kJ/mol. ", "forms": [{"form": "[WO₂(C₃H₃O₄)₂(OH)]⁻", "spin": "singlet", "shape": "octahedral", "donors": {"carboxyl O of C₃H₃O₄": 3, "OH": 1, "O": 2}, "the_ligands'_movable_protons_are_on": {"carboxyl O": 2}, "free_energy_kJ_per_mol": 0}, {"form": "[WO(C₃H₂O₄)(C₃H₃O₄)(OH)₂]⁻", "spin": "singlet", "shape": "octahedral", "donors": {"carboxyl O of C₃H₂O₄": 2, "carboxyl O of C₃H₃O₄": 1, "O": 1, "OH": 2}, "the_ligands'_movable_protons_are_on": {"carboxyl O": 1}, "free_energy_kJ_per_mol": 2}]}, "its_clusters_with_outer_waters": [{"hydrogen_bonds_given_to_the_outer_waters": 1, "hydrogen_bonds_taken_from_them": 7, "ωB97M-V_charge_on_them_e": -0.17, "B3LYP-D4_bonds_to_the_centre_Å": {"carboxyl O of C₃H₃O₄": [2.043, 2.201, 2.246], "O": [1.733, 1.742], "OH": [1.921]}, "ωB97M-V_chemical_potential_less_that_with_no_outer_waters_kJ_per_mol": -7.7}], "the_first_cluster's_B3LYP-D4_atoms_Å": "W 0.000 0.000 0.000; O -6.421 0.590 1.766; C -5.499 0.955 1.043; O -5.708 1.231 -0.227; C -4.098 1.134 1.581; C -2.977 1.027 0.563; O -1.867 0.596 1.003; O -3.181 1.380 -0.626; H -4.051 2.158 1.998; H -3.935 0.440 2.412; O 0.254 -0.787 1.868; C 0.373 -0.427 3.101; O 0.514 -1.266 3.998; C 0.285 1.039 3.475; C 0.634 2.046 2.418; O 0.568 1.810 1.203; O 0.977 3.215 2.854; H 0.870 1.226 4.384; H -0.773 1.226 3.739; O -0.547 1.302 -1.302; O -0.717 -1.445 -0.633; O 1.676 -0.095 -0.465; H -4.816 1.422 -0.656; H 1.149 3.898 2.062; H -1.527 1.442 -1.312; O 1.405 4.839 0.992; H 0.836 5.620 1.075; H 1.172 4.425 0.113; O -4.067 -2.095 0.021; H -3.603 -2.055 0.887; H -4.959 -2.426 0.249; O 3.028 3.373 4.847; H 2.233 3.409 4.282; H 2.686 3.320 5.753; O -0.993 -3.595 3.605; H -0.375 -2.847 3.761; H -1.119 -4.001 4.477; O 2.660 -0.899 5.708; H 2.425 -0.414 6.513; H 1.812 -1.022 5.227; O -5.750 -1.846 3.285; H -6.071 -2.379 2.523; H -5.933 -0.931 2.999; O 0.884 3.681 -1.378; H 0.347 2.854 -1.346; H 0.438 4.249 -2.025; O -3.018 -1.937 2.611; H -2.439 -2.613 3.025; H -3.909 -2.010 3.017; O -8.425 -0.938 0.582; H -8.583 -0.648 -0.329; H -7.800 -0.276 0.955; O -6.627 -2.979 0.876; H -7.350 -2.330 0.685; H -7.006 -3.858 0.728; O 3.904 0.873 3.923; H 3.632 1.750 4.274; H 3.483 0.226 4.533; O 3.834 0.996 1.147; H 3.039 0.619 0.726; H 3.724 0.875 2.117"}], "run_times": ["a search by a learned potential (OrbMol-v2, with a cheap continuum), with single points by B3LYP-D4 in C-PCM water in PySCF, 3 runs (11 to 23 atoms): 147 to 453 s each on 16 vCPUs (AMD EPYC, Intel Xeon).", "relaxation of the likeliest forms by B3LYP-D4 in C-PCM water, in PySCF, 8 runs (20 atoms): 309 to 1,222 s each on 8 vCPUs (AMD EPYC, Intel Xeon).", "a search by a learned potential (OrbMol-v2, with a cheap continuum), with single points and forces by B3LYP-D4 in C-PCM water in PySCF, 5 runs (11 to 31 atoms): 122 to 2,833 s each on 16 vCPUs (AMD EPYC, Intel Xeon).", "a search by a learned potential (OrbMol-v2, with a cheap continuum and a closed-shell stand-in for the centre), with single points by B3LYP-D4 in C-PCM water in PySCF, 2 runs (23 atoms): 375 to 520 s each on 16 vCPUs (AMD EPYC).", "a search by a learned potential (OrbMol-v2, with a cheap continuum and a closed-shell stand-in for the centre), with single points and forces by B3LYP-D4 in C-PCM water in PySCF, 4 runs (23 to 31 atoms): 552 to 1,942 s each on 16 vCPUs (AMD EPYC, Intel Xeon).", "a search by a learned potential (OrbMol-v2, with a cheap continuum), with single points by B3LYP-D4 in C-PCM water in PySCF, 2 runs (3 to 11 atoms): 18 to 197 s each on 8 vCPUs (AMD EPYC).", "relaxation of the likeliest forms by B3LYP-D4 in C-PCM water, in PySCF, 5 runs (3 to 11 atoms): 17 to 196 s each on 4 vCPUs (AMD EPYC).", "vibrations by B3LYP-D4 in C-PCM water, in PySCF, 5 runs (3 to 11 atoms): 5 to 209 s each on 4 vCPUs (AMD EPYC).", "def2-TZVPD single points in PySCF, in four functionals in SMD water, and in ωB97M-V also in C-PCM and a vacuum, 28 runs (3 to 20 atoms): 11 to 1,342 s each on 4 vCPUs (AMD EPYC, Intel Xeon).", "vibrations by B3LYP-D4 in C-PCM water, in PySCF, 11 runs (14 to 25 atoms): 213 to 1,557 s each on 16 vCPUs (AMD EPYC, Intel Xeon).", "a search for forms with more bound waters by a learned potential (OrbMol-v2, with a cheap continuum), with single points by B3LYP-D4 in C-PCM water in PySCF, 4 runs (23 to 31 atoms): 60 to 167 s each on 8 vCPUs (AMD EPYC, Intel Xeon).", "a search of outer waters by a learned potential (OrbMol-v2, with a cheap continuum), 16 runs (47 to 64 atoms): 760 to 1,824 s each on 32 vCPUs (AMD EPYC).", "relaxation with outer waters by B3LYP-D4 in C-PCM water, in PySCF, 16 runs (47 to 56 atoms): 398 to 1,879 s each on 16 vCPUs (AMD EPYC, Intel Xeon).", "a search of outer waters by a learned potential (OrbMol-v2, with a cheap continuum), with a closed-shell stand-in for the centre, 8 runs (53 to 64 atoms): 1,232 to 1,945 s each on 32 vCPUs (AMD EPYC, Intel Xeon).", "def2-TZVPD single points in PySCF, in three functionals in SMD water, 7 runs (53 to 61 atoms): 816 to 1,747 s each on 32 vCPUs (AMD EPYC, Intel Xeon).", "vibrations with outer waters by B3LYP-D4 in C-PCM water, in PySCF, 15 runs (47 to 61 atoms): 1,729 to 4,504 s each on 32 vCPUs (AMD EPYC, Intel Xeon).", "a search by a learned potential (OrbMol-v2, with a cheap continuum), with single points and forces by B3LYP-D4 in C-PCM water in PySCF (11 atoms): 156 s on 8 vCPUs (AMD EPYC).", "def2-TZVPD single points in PySCF, in three functionals in SMD water, 8 runs (47 atoms): 655 to 1,094 s each on 16 vCPUs (AMD EPYC, Intel Xeon).", "relaxation of the likeliest forms by B3LYP-D4 in C-PCM water, in PySCF, 4 runs (25 to 28 atoms): 977 to 1,604 s each on 16 vCPUs (AMD EPYC, Intel Xeon).", "def2-TZVPD single points in PySCF, in four functionals in SMD water, and in ωB97M-V also in C-PCM and a vacuum, 14 runs (22 to 28 atoms): 766 to 2,279 s each on 8 vCPUs (AMD EPYC).", "relaxation with outer waters by B3LYP-D4 in C-PCM water, in PySCF, 8 runs (58 to 64 atoms): 1,258 to 1,869 s each on 32 vCPUs (AMD EPYC, Intel Xeon).", "vibrations by B3LYP-D4 in C-PCM water, in PySCF (28 atoms): 936 s on 32 vCPUs (AMD EPYC).", "def2-TZVPD single points in PySCF, in three functionals in SMD water (64 atoms): 1,188 s on 60 vCPUs (AMD EPYC)."]}